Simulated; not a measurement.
{"formula": "Li3Er3SnS8", "space_group": "R-3m", "property": "band gap", "method": {"name": "HSE06, without phonons or spin–orbit coupling, but for the values that name the coupling", "program": "our DFT code", "known_error": "In our tests on six semiconductors with 4f electrons in the core, HSE06's gap was narrower than the measured one, mostly an edge of absorption, by 0.35 eV on average and by up to 0.6."}, "notes": ["HSE06's band edges were sought on its k-mesh, at points where the ground state's bands lie at or near their edges, and where its own levels pointed to a narrower gap. So a place that symmetry doesn't fix is usually taken from those bands, and is only rough.", "Real 4f levels can lie within the gap, and absorb light below it.", "Coordinates of k are in the reciprocal axes of the conventional cell.", "The remaining notes are on the crystal's structure and ground state.", "Er is calculated as trivalent, with its 4f electrons held in the core, so their moment and levels are left out. Its PAW file is pslibrary's, regenerated with an added f projector that was set by agreement with VASP.", "The ground state's values with spin–orbit coupling are our DFT code's without it, plus the changes that VASP finds in r²SCAN, since our DFT code can't add it with our PAW files that hold 4f electrons in the core."], "structure": {"cell": {"a": 7.685, "c": 18.489}, "sites": [["Li", "9d", 0.5, 0, 0.5], ["Er", "9e", 0.5, 0, 0], ["Sn", "3a", 0, 0, 0], ["S", "6c", 0, 0, 0.2516], ["S", "18h", 0.1584, 0.8416, 0.0807]], "relaxed_in": "r²SCAN", "starting_structure": "a calculated one from the Alexandria database"}, "values": {"band_gap_eV": 1.66, "gap_type": "indirect", "valence_top_at": "near k = (0.13, 0.13, 0)", "conduction_bottom_at": "Γ", "least_direct_gap_eV": 1.7, "least_direct_gap_at": "Γ", "band_gap_with_spin_orbit_eV": 1.65, "least_direct_gap_with_spin_orbit_eV": 1.67}, "ground_state": {"method": "r²SCAN", "program": "our DFT code", "energy_above_hull_meV_per_atom": 15, "band_gap_eV": 1.12, "band_gap_with_spin_orbit_eV": 1.11, "magnetic_order_without_4f_moments": "none"}, "notes_on_the_results": {"notes": ["At their nearest, the two edges' k-points lie 0.21 Å⁻¹ apart.", "The gap with spin–orbit coupling is HSE06's, less the 0.01 eV that the coupling takes from the gap in VASP's r²SCAN on this structure. That is only an estimate. The least direct gap with it is estimated in the same way. The coupling can't be added in our DFT code, since our PAW files with 4f electrons in the core are only scalar-relativistic."]}, "run_times": {"this_property": ["Our DFT code, HSE06 single point with band energies (15 atoms, 4×4×4 k-mesh, bands at 1 k-point): 99 s on 16 vCPUs (Intel Xeon)."]}}